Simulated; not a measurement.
{"formula": "Ba2Mn3Sb2O2", "space_group": "I4/mmm", "property": "vacancy", "of": {"defect": "Sb vacancy", "charge": 0}, "method": {"name": "r²SCAN supercell, relaxed in a fixed cell", "program": "dft", "known_error": "In 25 pure metals the vacancy's energy was 0.3 eV from the measured one on average and up to 1.1 eV off; no alloy or metallic compound was checked, and of magnetic compounds only two oxides, whose O vacancies were 0.3 and 0.9 eV too high."}, "notes": ["It is in an antiferromagnetic supercell of 90 atoms that repeats every 9.7 Å.", "In the compound the chemical potential of Sb is at most its element's, and wherever it is lower, the vacancy costs less by as much.", "The values leave out spin–orbit coupling.", "The remaining notes are on the crystal's structure and ground state.", "r²SCAN can give a metal moments that are too large, or that the real one lacks, and can choose the wrong order.", "r²SCAN's large moments on Mn made several metals' volumes over 5% too large in our tests."], "caution": "The crystal's structure or ground state is in some doubt; see the notes after the results.", "values": {"formation_energy_with_its_atom_put_in_its_element_eV": 2.98, "the_same_with_no_atom_moved_eV": 3.53, "element_as": "rhombohedral Sb (space group R-3m)", "change_of_net_moment_muB": 0.4}, "structure": {"cell": {"a": 4.337, "c": 20.983}, "sites": [["Ba", "4e", 0, 0, 0.4176], ["Mn", "2a", 0, 0, 0], ["Mn", "4d", 0, 0.5, 0.25], ["Sb", "4e", 0, 0, 0.1706], ["O", "4c", 0, 0.5, 0]], "relaxed_in": "r²SCAN", "starting_structure": "a calculated one from the Materials Project"}, "ground_state": {"method": "r²SCAN", "program": "dft", "energy_above_hull_meV_per_atom": 9, "magnetic_order": "antiferromagnetic"}, "notes_on_the_results": {"notes": ["Relaxing moves the nearest atoms: 4 Mn by 0.19 to 0.39 Å inwards. The only distance that shortens by 0.4 Å or more, to under 3.6 Å, is Mn–Mn, from 4.33 to 3.55 Å.", "A learned potential (PET-OMat) gave DFT its first guess. It also pushed the atoms around this vacancy to look for other minima, and the lowest that it reached in that way led DFT to the same energy as another starting structure. From the undistorted crystal, DFT reached the same energy.", "The remaining notes are on the crystal's structure and ground state.", "In its magnetic order, a distortion shifts atoms by up to 0.01 Å, which is averaged out in the structure that is given.", "The ground state's bands, in r²SCAN, touch or overlap only slightly, and that functional can close a real gap."]}, "run_times": {"this_property": ["The learned potential PET-OMat, relaxations of a supercell with a vacancy (89 atoms, 1 defect position): 1.8 min on 16 vCPUs (AMD EPYC).", "r²SCAN relaxation in a fixed cell, 4 runs (9 k-points, spin-polarised): from 3.0 min (90 atoms, 4 steps) to 7.0 min (89 atoms, 7 steps) on 16 vCPUs (AMD EPYC), summing to 21 min.", "r²SCAN single point, 4 runs (spin-polarised): from 21 s (18 atoms, 45 k-points) to 3.1 min (89 atoms, 9 k-points) on 16 vCPUs (AMD EPYC), summing to 7.4 min.", "r²SCAN single point (89 atoms, 90 k-points, spin-polarised): 14 min on 32 vCPUs (Intel Xeon).", "Together these used 15 vCPU-hours.", "Its runs, timed or not, include those on the perfect crystal, but not any shared ones behind its element's energy."]}}